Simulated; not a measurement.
{"formula": "Ca4PuTe5", "space_group": "I4/mmm", "property": "magnetic ground state among collinear orders", "method": {"name": "r²SCAN+rVV10", "program": "dft", "known_error": "On compounds of Ce, Yb and the actinides in our tests, it told rightly whether a magnet has a net moment or is an antiferromagnet in 29 of 41, and gave moments to 30 of 43 that have no magnetic order."}, "notes": ["The moments are spins alone, and a site's is that within a sphere whose radius is about 0.4 of its atom's shortest bond.", "A label such as Te1 counts that element's sites, in the structure's order.", "The values with spin–orbit coupling rest on a further run, with no atom moved and the spins started along c. All the others leave it out. A small change in an actinide's spin doesn't show that the coupling matters little.", "The polarisation is averaged over about 0.1 eV.", "A partly filled 5f shell has several states in r²SCAN, and a calculation can end in one that is up to 0.1 eV per atom above the lowest, with another gap and another ranking of the magnetic orders. In our tests, r²SCAN's volumes for metals with moments on plutonium ran from 6% too small to 10% too large.", "The moments on plutonium are the spins alone, without the orbital moment, which opposes the spin and is usually as large or larger. The real moments on plutonium, and their order, may be quite different, and in many such metals they vanish. With five 5f electrons plutonium's real moment is about 1 μB at most, and with six it is zero, so a larger spin here doesn't mean a larger real moment.", "r²SCAN+rVV10 can give a metal moments that are too large, or that the real one lacks, and can choose the wrong order."], "caution": "Some of these results are doubtful; see the notes after them.", "values": {"magnetic_order": "ferromagnetic", "kind_of_order_is_decided_in_this_method": true, "net_moment_μB_per_formula_unit": 5.96, "magnetisation_T": 0.22, "site_moments_μB": {"Pu": 5.4, "Te1": -0.07}, "spin_polarisation_at_fermi_level_percent": 68, "with_spin_orbit": {"sizes_of_spin_moments_μB": {"Pu": 5.2}, "net_spin_moment_μB_per_formula_unit": 5.76}, "without_it_on_the_same_k_points": {"sizes_of_spin_moments_μB": {"Pu": 5.4}, "net_spin_moment_μB_per_formula_unit": 5.93}, "list_of_orders": [{"order": "spins opposed in none of the Pu–Pu pairs at 4.48 Å, none at 6.34 Å and half at 16.21 Å", "energy_meV_per_magnetic_atom": -1.8}, {"order": "spins opposed in none of the Pu–Pu pairs at 4.48 Å, none at 6.34 Å and all at 16.21 Å", "energy_meV_per_magnetic_atom": -0.7}, {"order": "parallel spins", "energy_meV_per_magnetic_atom": 0}, {"order": "spins opposed in 1/4 of the Pu–Pu pairs at 4.48 Å, half at 6.34 Å and 1/4 at 16.21 Å", "energy_meV_per_magnetic_atom": 12.5}, {"order": "spins opposed in half of the Pu–Pu pairs at 4.48 Å, all at 6.34 Å and half at 16.21 Å", "energy_meV_per_magnetic_atom": 49}]}, "structure": {"cell": {"a": 4.48, "c": 31.826}, "sites": [["Ca", "4e", 0, 0, 0.2005], ["Ca", "4e", 0, 0, 0.3997], ["Pu", "2a", 0, 0, 0], ["Te", "2b", 0, 0, 0.5], ["Te", "4e", 0, 0, 0.1009], ["Te", "4e", 0, 0, 0.3001]], "relaxed_in": "r²SCAN+rVV10", "starting_structure": "a calculated one from the Alexandria database"}, "ground_state": {"method": "r²SCAN+rVV10", "program": "dft", "energy_above_hull_meV_per_atom": 12}, "notes_on_the_results": {"notes": ["By their coarse meshes of k-points, the list's energies can be several meV off.", "The pairs that Te bridges at over 140° are Pu–Te–Pu at 6.34 Å (180°).", "This is the lowest state found from ten collinear starts. The list's distances and energies, per Pu, are from rougher runs with fewer k-points, on the structure relaxed from parallel spins. With the full k-points, and relaxed only where that promised a gain, the best other state (spins opposed in none of the pairs at 4.48 Å, none at 6.34 Å and all at 16.21 Å) lies 11.2 meV per Pu higher. The list leaves out further states, from +84 up.", "It isn't a half-metal: the minority spin has a gap of 1.82 eV, but the Fermi level lies 0.10 eV above it. DFT can miss strong correlation in the 5f bands of plutonium, so the real states at the Fermi level may be quite different.", "Spin–orbit coupling takes the ground state's density of states at the Fermi level from 0.17 to 0.58 per eV per atom. So large a change may come from a sharp peak, and is then unreliable."]}}